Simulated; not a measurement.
{"material": "amorphous Hf₀.₆Si₀.₄O₂ on Si", "family": "amorphous insulators on silicon, germanium and other cubic channels", "design": {"channel": "Si", "host": "Hf", "guest": "Si", "share": 0.4, "nitrogen": 0}, "what": "one periodic stack of amorphous Hf₀.₆Si₀.₄O₂ and Si(001), with two interfaces", "formula": "Hf24O96Si104", "method": "A stack is periodic, with two abrupt interfaces on Si(001), and has no native oxide, interlayer, hydrogen or fixed charge. The insulator has just enough extra anions to take the electrons of the faces' cut bonds. The insulator was melted and quenched between the faces by the learned potential PET-MAD, with every mass set to 25 u, under restraints that keep the channel whole, its back bonds free of anions, the anions apart and the film unpolarised. Then r²SCAN relaxed it for up to about eight steps at one k-point, with the channel's inner planes held, and lined up the two sides by the potentials at their atoms. The insulator's edges are medians over 6 cells of the glass alone, which PET-MAD quenched and r²SCAN relaxed. They are from PBE0 with 1/ε∞ of exact exchange, in one snapshot of PET-MAD's zero-point and 300 K vibrations. The channel's edges are HSE06's at r²SCAN's lattice, with the valence edge raised as spin–orbit coupling raises r²SCAN's. The code is our DFT code, but for the channel's lattice and spin–orbit shift and the glass's ε∞, which are VASP's.", "check_against_measurements": {"summary": "This method failed its check, against internal photoemission from one group on 12 channels and photoemission from seven groups on silicon. Between channels, a change in the insulator's conduction edge over the channel's valence edge was 0.68 eV off (root mean square), where 0.5 was allowed and predicting no change gives 0.70. A change of insulator was 0.69 eV off for electrons, against 0.64, and 0.87 for holes, against 0.92. Without silica, both were about twice as far off as predicting no change. Against internal photoemission, the conduction edges of insulators other than silica lay 0.5 eV too low on silicon, on average, and 0.5 eV too high on germanium. Barriers for holes were 0.7 eV too high on average, and Al₂O₃'s and HfO₂'s on silicon 0.9 to 2.3 eV too high. Nine of the alloy channels weren't compared, SiGe among them. The channel's gap, which the barrier for electrons subtracts, is unchecked, as are the density, the permittivity and the bonds.", "properties": {}}, "caveats": ["The potential feels no long-range field, and it sets where the ions near the interface end up, and so the interface's dipole. Melting eight pairs again in r²SCAN moved their mean barriers by up to 0.7 eV, and the standard errors leave that out.", "A stack has a gap if r²SCAN gives it over 0.3 eV at its one k-point. The others are averaged in, and the mean is unsound if they are the majority.", "By our own rule, a cell is partly crystallised if its cations' strongest Bragg peak is over half a perfect crystal's. Glassy ones have 0.15 to 0.4 of it, and some lie between.", "The hybrid's gaps of these glasses can miss those of real films by about 2 eV either way. Silica's is 9.9 eV against a measured 8.9 (Afanas'ev and Stesmans, 2000)."], "against_photoemission": "This very pair wasn't compared. In the check's Hf₀.₇Si₀.₃O₂ on Si, the insulator's conduction edge over the channel's valence edge is 0.37 eV below the median of 2 series of measurements (whose values span 0.5 eV), and the barrier for holes is 1.20 eV above the median of 2 series of measurements (whose values span 0.6 eV). This design may miss by another amount.", "this_stack": {"electron_barrier_ev": 2.211, "hole_barrier_ev": 4.048, "r2scan_gap_at_one_k_point_ev": 1.215}, "mean_of_all_stacks": {"electron_barrier_ev": 1.778, "hole_barrier_ev": 4.477, "percent_with_a_gap": 100.0}, "partly_crystallised": false, "strongest_bragg_peak_of_the_cations": 0.214, "mean_atom_of_the_channel_faces": {"bonds_to_insulator_anions": 2.0, "bonds_to_insulator_cations": 0.0, "bonds_along_the_face": 0.0, "share_with_under_four_bonds": 0.0}, "largest_force_left_ev_angstrom": 0.052, "quench_ps": 13.8, "structure_from_learned_potential": {"lattice_angstrom": [[10.88, 0.0, 0.0], [0.0, 10.88, 0.0], [0.0, 0.0, 32.314]], "sites_fractional": [["Si", 0.981, 0.9774, 0.4147], ["Si", 0.2542, 0.2802, 0.4247], ["Si", 0.9884, 0.4897, 0.4139], ["Si", 0.2483, 0.7826, 0.4252], ["Si", 0.4752, 0.9729, 0.4266], ["Si", 0.7953, 0.2666, 0.4247], ["Si", 0.4691, 0.4746, 0.4211], ["Si", 0.7876, 0.7587, 0.4217], ["Si", 0.1307, 0.3784, 0.3754], ["Si", 0.3709, 0.1263, 0.3857], ["Si", 0.1251, 0.8756, 0.3748], ["Si", 0.3616, 0.6261, 0.3834], ["Si", 0.6261, 0.3664, 0.3848], ["Si", 0.8742, 0.1246, 0.3767], ["Si", 0.6258, 0.8686, 0.385], ["Si", 0.8742, 0.6242, 0.3738], ["Si", 0.0023, 0.2496, 0.3359], ["Si", 0.2536, 0.0062, 0.3374], ["Si", 0.0014, 0.7489, 0.3344], ["Si", 0.252, 0.5056, 0.3357], ["Si", 0.5005, 0.2448, 0.3403], ["Si", 0.7432, 0.996, 0.3383], ["Si", 0.4982, 0.7472, 0.3403], ["Si", 0.7424, 0.4942, 0.3375], ["Si", 0.125, 0.125, 0.2946], ["Si", 0.375, 0.375, 0.2946], ["Si", 0.125, 0.625, 0.2946], ["Si", 0.375, 0.875, 0.2946], ["Si", 0.625, 0.125, 0.2946], ["Si", 0.875, 0.375, 0.2946], ["Si", 0.625, 0.625, 0.2946], ["Si", 0.875, 0.875, 0.2946], ["Si", 0.0, 0.0, 0.2525], ["Si", 0.25, 0.25, 0.2525], ["Si", 0.0, 0.5, 0.2525], ["Si", 0.25, 0.75, 0.2525], ["Si", 0.5, 0.0, 0.2525], ["Si", 0.75, 0.25, 0.2525], ["Si", 0.5, 0.5, 0.2525], ["Si", 0.75, 0.75, 0.2525], ["Si", 0.125, 0.375, 0.2104], ["Si", 0.375, 0.125, 0.2104], ["Si", 0.125, 0.875, 0.2104], ["Si", 0.375, 0.625, 0.2104], ["Si", 0.625, 0.375, 0.2104], ["Si", 0.875, 0.125, 0.2104], ["Si", 0.625, 0.875, 0.2104], ["Si", 0.875, 0.625, 0.2104], ["Si", 0.0, 0.25, 0.1683], ["Si", 0.25, 0.0, 0.1683], ["Si", 0.0, 0.75, 0.1683], ["Si", 0.25, 0.5, 0.1683], ["Si", 0.5, 0.25, 0.1683], ["Si", 0.75, 0.0, 0.1683], ["Si", 0.5, 0.75, 0.1683], ["Si", 0.75, 0.5, 0.1683], ["Si", 0.125, 0.125, 0.1263], ["Si", 0.375, 0.375, 0.1263], ["Si", 0.125, 0.625, 0.1263], ["Si", 0.375, 0.875, 0.1263], ["Si", 0.625, 0.125, 0.1263], ["Si", 0.875, 0.375, 0.1263], ["Si", 0.625, 0.625, 0.1263], ["Si", 0.875, 0.875, 0.1263], ["Si", 0.9968, 0.0026, 0.0842], ["Si", 0.2535, 0.2529, 0.0851], ["Si", 0.9969, 0.5014, 0.0837], ["Si", 0.2556, 0.747, 0.0837], ["Si", 0.4988, 0.997, 0.0831], ["Si", 0.7555, 0.2483, 0.0829], ["Si", 0.498, 0.4974, 0.0838], ["Si", 0.7446, 0.7551, 0.0843], ["Si", 0.1297, 0.3767, 0.0434], ["Si", 0.3804, 0.1332, 0.0428], ["Si", 0.1276, 0.878, 0.0457], ["Si", 0.3757, 0.6173, 0.0391], ["Si", 0.6268, 0.3749, 0.0429], ["Si", 0.8799, 0.1248, 0.0377], ["Si", 0.6141, 0.8643, 0.0388], ["Si", 0.8708, 0.634, 0.0435], ["Si", 0.0424, 0.23, 0.0], ["Si", 0.2389, 0.0178, 0.0059], ["Si", 0.0174, 0.7421, 0.0039], ["Si", 0.2187, 0.5249, 0.9981], ["Si", 0.5289, 0.2311, 0.9992], ["Si", 0.7255, 0.0113, 0.0016], ["Si", 0.5164, 0.7074, 0.9928], ["Si", 0.7355, 0.5181, 0.0035], ["Hf", 0.8805, 0.1262, 0.8776], ["Si", 0.5454, 0.4245, 0.5808], ["O", 0.208, 0.7584, 0.91], ["O", 0.4331, 0.7731, 0.7811], ["O", 0.6648, 0.0021, 0.5374], ["O", 0.4423, 0.7329, 0.9494], ["Hf", 0.376, 0.2869, 0.6281], ["Hf", 0.64, 0.6009, 0.8884], ["O", 0.4165, 0.6414, 0.6702], ["Hf", 0.3065, 0.6019, 0.896], ["Hf", 0.3778, 0.8929, 0.9163], ["O", 0.6852, 0.4295, 0.9111], ["Si", 0.7823, 0.5588, 0.5858], ["Hf", 0.6284, 0.6247, 0.5023], ["O", 0.2088, 0.427, 0.7494], ["O", 0.0768, 0.5665, 0.5467], ["O", 0.0123, 0.3361, 0.6424], ["O", 0.0453, 0.0326, 0.4572], ["O", 0.3122, 0.3131, 0.8959], ["Si", 0.6904, 0.9102, 0.9145], ["O", 0.2501, 0.3063, 0.6783], ["O", 0.0342, 0.8046, 0.727], ["Si", 0.1662, 0.7847, 0.7486], ["Si", 0.3164, 0.8727, 0.5734], ["Hf", 0.8297, 0.6077, 0.705], ["O", 0.5002, 0.2858, 0.5781], ["O", 0.1357, 0.1153, 0.9882], ["O", 0.5397, 0.546, 0.4578], ["Hf", 0.4956, 0.3254, 0.8945], ["O", 0.5184, 0.0078, 0.4736], ["Si", 0.4754, 0.1604, 0.8137], ["Si", 0.6967, 0.2749, 0.8081], ["O", 0.7766, 0.5586, 0.8465], ["O", 0.2361, 0.3297, 0.5924], ["O", 0.819, 0.2041, 0.4705], ["O", 0.1695, 0.79, 0.4683], ["O", 0.6996, 0.762, 0.9071], ["O", 0.0411, 0.3101, 0.9576], ["O", 0.1079, 0.8026, 0.6486], ["Hf", 0.0379, 0.8086, 0.9028], ["O", 0.265, 0.1319, 0.7409], ["Si", 0.0019, 0.8423, 0.6796], ["O", 0.9308, 0.4378, 0.8955], ["O", 0.4702, 0.4616, 0.6238], ["O", 0.3351, 0.5849, 0.8277], ["O", 0.3664, 0.3748, 0.4386], ["Hf", 0.6607, 0.5238, 0.7877], ["Hf", 0.1454, 0.3558, 0.9088], ["O", 0.611, 0.3725, 0.8356], ["O", 0.0744, 0.1955, 0.8808], ["O", 0.7776, 0.6772, 0.4645], ["O", 0.4041, 0.2778, 0.793], ["Hf", 0.459, 0.7497, 0.7202], ["O", 0.4721, 0.5206, 0.8975], ["O", 0.9934, 0.4862, 0.8167], ["O", 0.324, 0.91, 0.6236], ["Hf", 0.0808, 0.9104, 0.5062], ["O", 0.5303, 0.5577, 0.7432], ["O", 0.9713, 0.9887, 0.6792], ["O", 0.7945, 0.5685, 0.5349], ["O", 0.8173, 0.183, 0.6714], ["O", 0.2615, 0.0112, 0.8875], ["O", 0.5706, 0.6411, 0.8304], ["O", 0.4237, 0.118, 0.6452], ["O", 0.4052, 0.7637, 0.8677], ["Si", 0.8336, 0.0375, 0.6677], ["O", 0.2648, 0.7349, 0.7146], ["O", 0.0102, 0.3213, 0.5364], ["O", 0.6278, 0.1209, 0.9923], ["O", 0.9697, 0.6716, 0.8731], ["Hf", 0.6999, 0.8232, 0.6457], ["O", 0.8283, 0.4447, 0.9716], ["O", 0.8038, 0.2266, 0.5875], ["O", 0.6908, 0.4401, 0.5968], ["Hf", 0.1143, 0.4291, 0.6831], ["O", 0.114, 0.6311, 0.994], ["O", 0.3038, 0.7259, 0.5817], ["O", 0.6374, 0.7005, 0.6886], ["O", 0.3678, 0.87, 0.4332], ["O", 0.1678, 0.5426, 0.6397], ["Hf", 0.339, 0.2965, 0.7351], ["O", 0.6316, 0.6092, 0.9799], ["Hf", 0.8269, 0.3327, 0.6365], ["Si", 0.5471, 0.9352, 0.5171], ["Hf", 0.2579, 0.7033, 0.6411], ["Hf", 0.9977, 0.2092, 0.4904], ["O", 0.7313, 0.9544, 0.6895], ["Hf", 0.548, 0.5066, 0.681], ["Si", 0.9215, 0.5392, 0.856], ["O", 0.761, 0.9474, 0.9577], ["O", 0.9679, 0.0634, 0.5302], ["Si", 0.4334, 0.6993, 0.8231], ["O", 0.8789, 0.7577, 0.6703], ["O", 0.5403, 0.5225, 0.5441], ["O", 0.493, 0.1708, 0.8632], ["O", 0.6138, 0.158, 0.7939], ["O", 0.8865, 0.87, 0.4321], ["O", 0.1598, 0.2496, 0.4622], ["O", 0.7805, 0.63, 0.7614], ["Hf", 0.8112, 0.0656, 0.5644], ["O", 0.2138, 0.9089, 0.7696], ["O", 0.7296, 0.6852, 0.603], ["Si", 0.8195, 0.3814, 0.9262], ["O", 0.1681, 0.0949, 0.8158], ["O", 0.5605, 0.9154, 0.6234], ["O", 0.8241, 0.2334, 0.9227], ["O", 0.0323, 0.5611, 0.455], ["O", 0.5483, 0.9516, 0.9155], ["O", 0.8195, 0.9789, 0.6185], ["Si", 0.1477, 0.0703, 0.8643], ["Si", 0.2633, 0.0431, 0.7803], ["O", 0.7343, 0.4657, 0.677], ["O", 0.4987, 0.2834, 0.9538], ["O", 0.476, 0.3446, 0.6955], ["O", 0.1429, 0.6859, 0.785], ["O", 0.4297, 0.9312, 0.5478], ["O", 0.981, 0.5165, 0.7118], ["O", 0.8168, 0.2203, 0.8324], ["O", 0.0255, 0.9781, 0.8735], ["O", 0.9792, 0.8015, 0.9592], ["O", 0.3113, 0.949, 0.9695], ["O", 0.736, 0.3652, 0.7707], ["O", 0.1962, 0.9286, 0.5513], ["O", 0.9551, 0.7971, 0.5223], ["O", 0.576, 0.7922, 0.507], ["Hf", 0.0814, 0.4191, 0.5825], ["O", 0.9001, 0.3764, 0.4313], ["Si", 0.4435, 0.9729, 0.6477], ["O", 0.2428, 0.4943, 0.9482], ["Hf", 0.1677, 0.5206, 0.8023], ["O", 0.9045, 0.4997, 0.6057], ["O", 0.4478, 0.9113, 0.6938], ["Hf", 0.9597, 0.6245, 0.5069], ["O", 0.1678, 0.5028, 0.8703], ["O", 0.7721, 0.9831, 0.8804], ["O", 0.3992, 0.0366, 0.8016]]}, "structure_after_r2scan": {"lattice_angstrom": [[10.88, 0.0, 0.0], [0.0, 10.88, 0.0], [0.0, 0.0, 32.314]], "sites_fractional": [["Si", 0.9801, 0.9809, 0.4133], ["Si", 0.2577, 0.2817, 0.4235], ["Si", 0.9901, 0.4872, 0.4138], ["Si", 0.2463, 0.7852, 0.4249], ["Si", 0.4735, 0.9735, 0.4256], ["Si", 0.7929, 0.2671, 0.4244], ["Si", 0.4697, 0.4775, 0.4202], ["Si", 0.7878, 0.7617, 0.4201], ["Si", 0.1323, 0.3788, 0.3751], ["Si", 0.3714, 0.1269, 0.3853], ["Si", 0.1245, 0.877, 0.3744], ["Si", 0.36, 0.6281, 0.3836], ["Si", 0.6264, 0.3696, 0.3845], ["Si", 0.8721, 0.1278, 0.376], ["Si", 0.6241, 0.8696, 0.3847], ["Si", 0.874, 0.6221, 0.3741], ["Si", 0.0027, 0.2507, 0.3356], ["Si", 0.2541, 0.0063, 0.337], ["Si", 0.0013, 0.748, 0.3345], ["Si", 0.2527, 0.5066, 0.3354], ["Si", 0.5011, 0.2457, 0.3398], ["Si", 0.7433, 0.9958, 0.3378], ["Si", 0.497, 0.7474, 0.3399], ["Si", 0.743, 0.4944, 0.3369], ["Si", 0.125, 0.125, 0.2946], ["Si", 0.375, 0.375, 0.2946], ["Si", 0.125, 0.625, 0.2946], ["Si", 0.375, 0.875, 0.2946], ["Si", 0.625, 0.125, 0.2946], ["Si", 0.875, 0.375, 0.2946], ["Si", 0.625, 0.625, 0.2946], ["Si", 0.875, 0.875, 0.2946], ["Si", 0.0, 0.0, 0.2525], ["Si", 0.25, 0.25, 0.2525], ["Si", 0.0, 0.5, 0.2525], ["Si", 0.25, 0.75, 0.2525], ["Si", 0.5, 0.0, 0.2525], ["Si", 0.75, 0.25, 0.2525], ["Si", 0.5, 0.5, 0.2525], ["Si", 0.75, 0.75, 0.2525], ["Si", 0.125, 0.375, 0.2104], ["Si", 0.375, 0.125, 0.2104], ["Si", 0.125, 0.875, 0.2104], ["Si", 0.375, 0.625, 0.2104], ["Si", 0.625, 0.375, 0.2104], ["Si", 0.875, 0.125, 0.2104], ["Si", 0.625, 0.875, 0.2104], ["Si", 0.875, 0.625, 0.2104], ["Si", 0.0, 0.25, 0.1683], ["Si", 0.25, 0.0, 0.1683], ["Si", 0.0, 0.75, 0.1683], ["Si", 0.25, 0.5, 0.1683], ["Si", 0.5, 0.25, 0.1683], ["Si", 0.75, 0.0, 0.1683], ["Si", 0.5, 0.75, 0.1683], ["Si", 0.75, 0.5, 0.1683], ["Si", 0.125, 0.125, 0.1263], ["Si", 0.375, 0.375, 0.1263], ["Si", 0.125, 0.625, 0.1263], ["Si", 0.375, 0.875, 0.1263], ["Si", 0.625, 0.125, 0.1263], ["Si", 0.875, 0.375, 0.1263], ["Si", 0.625, 0.625, 0.1263], ["Si", 0.875, 0.875, 0.1263], ["Si", 0.997, 0.0026, 0.0841], ["Si", 0.2534, 0.2532, 0.085], ["Si", 0.9972, 0.5014, 0.0836], ["Si", 0.2547, 0.7475, 0.0837], ["Si", 0.4985, 0.9973, 0.0829], ["Si", 0.7554, 0.2482, 0.0828], ["Si", 0.4981, 0.4975, 0.0838], ["Si", 0.7442, 0.7551, 0.0841], ["Si", 0.1289, 0.3763, 0.0429], ["Si", 0.3802, 0.1338, 0.0423], ["Si", 0.1277, 0.8782, 0.0453], ["Si", 0.3751, 0.6178, 0.039], ["Si", 0.6264, 0.375, 0.0426], ["Si", 0.8796, 0.1246, 0.0372], ["Si", 0.6135, 0.8647, 0.0381], ["Si", 0.871, 0.6344, 0.0431], ["Si", 0.0422, 0.2292, 0.9997], ["Si", 0.2384, 0.0186, 0.0057], ["Si", 0.0179, 0.7421, 0.0037], ["Si", 0.218, 0.5257, 0.9984], ["Si", 0.5292, 0.2315, 0.9989], ["Si", 0.7245, 0.0123, 0.0014], ["Si", 0.5153, 0.7072, 0.9924], ["Si", 0.7347, 0.5191, 0.0035], ["Hf", 0.8797, 0.129, 0.8769], ["Si", 0.5459, 0.4319, 0.5796], ["O", 0.2077, 0.7604, 0.9094], ["O", 0.4335, 0.7754, 0.7804], ["O", 0.6636, 0.007, 0.5365], ["O", 0.4417, 0.7314, 0.9484], ["Hf", 0.3764, 0.2928, 0.6266], ["Hf", 0.6376, 0.6039, 0.888], ["O", 0.4176, 0.6452, 0.6705], ["Hf", 0.3056, 0.603, 0.8961], ["Hf", 0.3769, 0.8941, 0.9161], ["O", 0.6853, 0.4334, 0.9099], ["Si", 0.7836, 0.5643, 0.5838], ["Hf", 0.6295, 0.6307, 0.5005], ["O", 0.2067, 0.426, 0.7482], ["O", 0.0756, 0.5732, 0.5453], ["O", 0.0132, 0.3396, 0.6389], ["O", 0.0439, 0.0379, 0.4556], ["O", 0.311, 0.3148, 0.895], ["Si", 0.6895, 0.913, 0.9141], ["O", 0.2484, 0.3053, 0.6766], ["O", 0.0362, 0.8113, 0.7251], ["Si", 0.1668, 0.7883, 0.7473], ["Si", 0.3164, 0.8788, 0.5728], ["Hf", 0.8298, 0.6126, 0.703], ["O", 0.5, 0.2934, 0.5766], ["O", 0.1349, 0.1146, 0.9868], ["O", 0.5406, 0.5495, 0.4571], ["Hf", 0.4939, 0.3265, 0.8943], ["O", 0.5177, 0.013, 0.4723], ["Si", 0.4747, 0.1623, 0.8127], ["Si", 0.696, 0.2769, 0.807], ["O", 0.7764, 0.5635, 0.8457], ["O", 0.2378, 0.3374, 0.5907], ["O", 0.8115, 0.2029, 0.4702], ["O", 0.165, 0.7943, 0.4679], ["O", 0.6994, 0.7651, 0.9057], ["O", 0.0398, 0.3101, 0.9571], ["O", 0.1087, 0.8059, 0.6465], ["Hf", 0.0384, 0.8111, 0.9027], ["O", 0.2614, 0.1305, 0.74], ["Si", 0.0035, 0.8475, 0.6776], ["O", 0.9296, 0.4418, 0.8948], ["O", 0.4721, 0.4669, 0.6231], ["O", 0.3323, 0.5881, 0.8266], ["O", 0.3688, 0.3769, 0.438], ["Hf", 0.6641, 0.5274, 0.7873], ["Hf", 0.1447, 0.3582, 0.9089], ["O", 0.611, 0.3742, 0.8345], ["O", 0.0741, 0.1981, 0.8803], ["O", 0.7796, 0.6813, 0.4635], ["O", 0.4016, 0.2781, 0.7914], ["Hf", 0.4618, 0.7563, 0.7195], ["O", 0.4706, 0.5213, 0.896], ["O", 0.9929, 0.4903, 0.8159], ["O", 0.3248, 0.9179, 0.6229], ["Hf", 0.0794, 0.9193, 0.5056], ["O", 0.5337, 0.5632, 0.7426], ["O", 0.9731, 0.9935, 0.6764], ["O", 0.7968, 0.574, 0.5332], ["O", 0.82, 0.1889, 0.6693], ["O", 0.2612, 0.0131, 0.8866], ["O", 0.5685, 0.6406, 0.8295], ["O", 0.4287, 0.1246, 0.6439], ["O", 0.4052, 0.7649, 0.867], ["Si", 0.8357, 0.0434, 0.665], ["O", 0.2675, 0.7471, 0.7128], ["O", 0.0112, 0.3259, 0.5337], ["O", 0.6279, 0.122, 0.9903], ["O", 0.9719, 0.6749, 0.8722], ["Hf", 0.7008, 0.8291, 0.6438], ["O", 0.8272, 0.4469, 0.9709], ["O", 0.8047, 0.2334, 0.5855], ["O", 0.692, 0.4459, 0.595], ["Hf", 0.1135, 0.4292, 0.6808], ["O", 0.1135, 0.6315, 0.9921], ["O", 0.3071, 0.7318, 0.5817], ["O", 0.6389, 0.7071, 0.687], ["O", 0.3664, 0.8713, 0.4342], ["O", 0.1724, 0.5467, 0.6398], ["Hf", 0.335, 0.2955, 0.7337], ["O", 0.6304, 0.6091, 0.9792], ["Hf", 0.8272, 0.3385, 0.6345], ["Si", 0.5463, 0.9404, 0.5157], ["Hf", 0.26, 0.7078, 0.6407], ["Hf", 0.9959, 0.2176, 0.4861], ["O", 0.734, 0.9604, 0.6871], ["Hf", 0.5477, 0.5102, 0.6811], ["Si", 0.9213, 0.5432, 0.8555], ["O", 0.7606, 0.9482, 0.9572], ["O", 0.9685, 0.0724, 0.5285], ["Si", 0.432, 0.7008, 0.8224], ["O", 0.8803, 0.7632, 0.6686], ["O", 0.5413, 0.5323, 0.5438], ["O", 0.4922, 0.1728, 0.8621], ["O", 0.6125, 0.1606, 0.7926], ["O", 0.8852, 0.8739, 0.4309], ["O", 0.1631, 0.2522, 0.4613], ["O", 0.7825, 0.632, 0.7595], ["Hf", 0.8118, 0.0736, 0.5614], ["O", 0.2109, 0.9085, 0.7716], ["O", 0.7329, 0.6909, 0.6016], ["Si", 0.8187, 0.3844, 0.9255], ["O", 0.1673, 0.0985, 0.8156], ["O", 0.5605, 0.9193, 0.6219], ["O", 0.8232, 0.2363, 0.9215], ["O", 0.0332, 0.5625, 0.4544], ["O", 0.5469, 0.9529, 0.9151], ["O", 0.82, 0.9867, 0.6157], ["Si", 0.1465, 0.0727, 0.8641], ["Si", 0.2612, 0.0442, 0.7803], ["O", 0.7332, 0.4711, 0.6754], ["O", 0.4979, 0.2849, 0.9534], ["O", 0.4726, 0.3497, 0.6949], ["O", 0.1433, 0.6816, 0.781], ["O", 0.429, 0.9364, 0.5466], ["O", 0.9789, 0.518, 0.7083], ["O", 0.8158, 0.2221, 0.8314], ["O", 0.025, 0.9798, 0.8731], ["O", 0.9796, 0.8023, 0.9587], ["O", 0.3109, 0.9502, 0.9689], ["O", 0.7351, 0.3676, 0.7696], ["O", 0.1949, 0.9333, 0.5512], ["O", 0.9543, 0.8057, 0.5214], ["O", 0.5762, 0.7977, 0.5055], ["Hf", 0.0812, 0.4229, 0.5793], ["O", 0.909, 0.3683, 0.4335], ["Si", 0.4453, 0.9788, 0.6466], ["O", 0.2441, 0.4945, 0.9481], ["Hf", 0.1676, 0.5197, 0.8014], ["O", 0.9054, 0.5043, 0.6038], ["O", 0.4519, 0.9181, 0.6929], ["Hf", 0.9605, 0.6336, 0.505], ["O", 0.1674, 0.5033, 0.8697], ["O", 0.7694, 0.9884, 0.88], ["O", 0.3984, 0.0386, 0.8004]]}, "definitions": "The barrier for holes is the channel's valence edge less the insulator's, and that for electrons is the insulator's conduction edge less the channel's. By our own rule, the glass's valence edge passes over one filled level for every 20 anions, which in oxides usually puts it 0.2 to 0.7 eV under the highest, and with nitrogen can put it further. Its conduction edge passes over up to as many empty levels that are spread over fewer than ten atoms.", "run_times": ["r²SCAN and HSE06 on the channel's crystal in our DFT code (8 atoms): 26 s on 16 vCPUs (Intel Xeon).", "melt, quench and vibrations of the glass with PET-MAD, 6 runs (105 atoms): 1,187 to 1,259 s each on 4 vCPUs (Intel Xeon).", "r²SCAN relaxation of the glass in our DFT code, 6 runs (105 atoms): 178 to 429 s each on 16 vCPUs (AMD EPYC, Intel Xeon).", "levels of the glass in our DFT code, once with HSE06 and twice with dielectric-dependent PBE0, 6 runs (105 atoms): 356 to 573 s each on 16 vCPUs (AMD EPYC, Intel Xeon).", "melt and quench of the insulator on the channel with PET-MAD, 10 runs (224 atoms): 800 to 2,045 s each on 16 vCPUs (AMD EPYC, Intel Xeon).", "r²SCAN relaxation of the stack in our DFT code, 10 runs (224 atoms): 134 to 281 s each on 16 vCPUs (AMD EPYC, Intel Xeon)."]}